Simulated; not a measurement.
{"formula": "IrInSn3", "space_group": "Pmma", "property": "optical response and colour of a metal", "method": {"name": "r²SCAN", "program": "dft", "known_error": "In our tests on 21 metals, its reflectance near 633 nm missed the measured one by 4 percentage points in the median, but by 19 to 28 in copper, TiN and AuAl₂, and in an earlier test by 38 in VN."}, "notes": ["The spectrum is that of independent particles, without local fields or spin–orbit coupling. The free electrons' damping isn't calculated, but taken as 0.1 eV. The transitions between bands are smeared by 0.1 eV, and their lifetimes, which would smooth peaks and dips, are left out.", "A reflectance is a flat surface's at normal incidence, and the colour is that of its mirror reflection in daylight. They and ε are means over polarisations. The film is free-standing and has that mean ε, and the sunlight is AM1.5G. The sphere is far smaller than the wavelength, and a value for a range is a mean over photon energy.", "The lowest plasmon is taken as the first energy at which ε₁ rises through zero with an ε₂ under 2, or under 5 if that zero is sharp. The strongest peak of energy loss can lie far higher. Over 8 eV ε₁ often grazes zero, so the plasmon can be many eV wide, and another zero could have counted. Its energy hasn't been tested against measurement.", "The remaining notes are on the crystal's structure and ground state.", "r²SCAN puts grey tin, the reference for Sn, about 0.1 eV per atom too far below white tin, the metal (against the real difference in Mehl et al., arXiv:2010.07168). So a metal's formation energy can be about 0.1 eV too high for each Sn atom, as our fit to measured intermetallics also finds, with a wide scatter. That changes its energy above the hull only where elemental Sn is a competing phase."], "values": {"unscreened_plasma_energy_of_free_electrons_eV": 4.78, "least_unscreened_plasma_energy_over_polarisations_eV": 4.25, "polarisation_of_plasmon_and_onset": "along c", "lowest_plasmon_eV": 14.11, "interband_onset_eV": null, "reflectance_percent": {"450 nm": 53, "550 nm": 56, "633 nm": 55, "650 nm": 54}, "permittivity_at_633_nm": {"ε1": 0.29, "ε2": 23}, "interband_ε2": {"0.5 eV": 49, "0.75 eV": 29, "1 eV": 27, "1.25 eV": 25, "1.5 eV": 21, "2 eV": 23, "3 eV": 14, "5 eV": 8.3}, "colour_CIELAB": {"L*": 79, "a*": -1, "b*": 3, "C*": 3}, "sunlight_absorbed_by_an_opaque_piece_percent": 41, "daylight_through_a_10_nm_film_percent": 22, "width_of_hyperbolic_range_eV": 0.0, "absorption_of_a_small_sphere_in_water_um2_per_um3": {"400 to 700 nm": 14, "700 to 1350 nm": 6.0}, "mean_interband_ε2_from_800_to_2500_nm": 28}, "structure": {"cell": {"a": 8.886, "b": 4.513, "c": 6.098}, "sites": [["Ir", "2e", 0.25, 0, 0.003], ["In", "2f", 0.25, 0.5, 0.7375], ["Sn", "2f", 0.25, 0.5, 0.2604], ["Sn", "4i", 0.0024, 0, 0.7399]], "relaxed_in": "r²SCAN", "starting_structure": "a calculated one from the Alexandria database"}, "ground_state": {"method": "r²SCAN", "program": "dft", "energy_above_hull_meV_per_atom": 116, "magnetic_order": "none"}, "notes_on_the_results": {"notes": ["The free electrons' plasma energy is 4.78 eV (4.3 along a, 4.9 along b and 5.1 along c). The plasmon is given for light polarised along c, where the crystal conducts best. That polarisation's ε₁ first rises through zero at 1.54 eV, but with an ε₂ of 29 that is too damped to count as a plasmon. The lowest zero that is sharp, or has little loss, is the plasmon at 14.11 eV.", "For light polarised along c, the ε₂ of the transitions between bands is already over 1 at 0.3 eV, the lowest energy that is looked at, so no onset is given. A clear window, in which it stays under 1 just above the plasmon, is looked for only where the plasmon lies under 5 eV.", "At 633 nm, by axis, ε is 0.75 + 20i along a, 3.3 + 17i along b and −3.2 + 33i along c. Depending on the polarisation, it reflects 53% along a, 48% along b and 63% along c, a contrast of 15 points.", "The absorption of a small sphere of it in water has no strong, clear peak between 0.5 and 5 eV, but rises to 67 μm² per μm³ by 5 eV. The sphere's plasmon needs ε₁ near −3.5 and a small ε₂.", "From 1.82 eV to 3.67 eV, ε₁ is negative for one polarisation and positive for another, and that is the widest of several such stretches. But to count as hyperbolic it has to be larger in size than ε₂ in both, and no such range is 0.05 eV wide. Within that stretch it comes nearest at 2.04 eV, where ε is 0.33 + 19i along a, 3.2 + 17i along b and −6.2 + 32i along c.", "The remaining notes are on the crystal's structure and ground state.", "Another structure of this formula, one from our own calculations in space group P3_121, lies 66 meV per atom below the crystal."]}, "run_times": {"this_property": ["r²SCAN single point with independent-particle optics (10 atoms, 240 k-points, 120-point k-mesh for the optics, 153 bands, k·p interpolation between the k-points): 3.7 min on 4 vCPUs (Intel Xeon)."]}}